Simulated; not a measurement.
{"formula": "Ti4C3N", "space_group": "Pm-3m", "property": "surface energy and work function", "of": {"face": "(1 1 0)", "termination": "half a plane of Ti2C2, with Ti2CN at 1.52 Å beneath it as cut"}, "method": {"name": "r²SCAN on a slab", "program": "dft", "known_error": "In our r²SCAN tests, work functions were 0.2 eV too low on average and up to 0.7 (37 faces of 16 crystals), and five elements' mean surface energies within 21% of measurement; compounds' are untested."}, "notes": ["The surface stress is rough: in our test on one face of a metal, it went from 0.8 to 1.9 N/m with the mesh and the thickness.", "The cut leaves half of one plane on each side, and a face that ends in a whole plane can have very different values.", "The cut breaks 53.5 Ti–Ti (3.04 Å), 22.9 Ti–C (2.15 Å) and 7.6 Ti–N (2.15 Å) bonds per nm², for the two new faces together.", "The slab is bare and stoichiometric. A learned potential (PET-OMat) chose its cut and starting positions, from which r²SCAN relaxed it. A reconstruction may have been missed, and no other thickness was tried."], "values": {"surface_energy_J_per_m2": 2.58, "work_function_eV": 3.79, "tensile_surface_stress_averaged_over_directions_N_per_m": 0.5, "outer_atoms_move_out_from_slab_middle_A": {"Ti": -0.24, "C": -0.12}}, "structure": {"cell": {"a": 4.301}, "sites": [["Ti", "1a", 0, 0, 0], ["Ti", "3c", 0, 0.5, 0.5], ["C", "3d", 0.5, 0, 0], ["N", "1b", 0.5, 0.5, 0.5]], "relaxed_in": "r²SCAN", "starting_structure": "an ordered model of a disordered alloy, made by putting other elements into a structure from the Materials Project or the Crystallography Open Database and relaxing it with the learned potential PET-OMat", "slab": {"atoms": 32, "thickness_A": 12.2, "surface_cell": {"a": 4.3, "b": 6.08, "gamma": 90.0}}}, "ground_state": {"method": "r²SCAN", "program": "dft", "energy_above_hull_meV_per_atom": 0, "magnetic_order": "none"}, "run_times": {"this_property": ["The learned potential PET-OMat, first guess at the structure, which DFT may not use (8 atoms): 7 s on 4 vCPUs (Intel Xeon).", "The learned potential PET-OMat, screening and relaxations of candidate slabs, 3 runs (at most 112 atoms): from 29 s to 37 s (both of those: 1 face) on 16 vCPUs, summing to 1.7 min.", "r²SCAN relaxation in a fixed cell, 3 runs (cell with vacuum): from 10 s (24 atoms, 81 k-points, 4 steps) to 64 s (48 atoms, 36 k-points, 6 steps) on 16 vCPUs (AMD EPYC), summing to 1.8 min.", "r²SCAN single point, 3 runs (cell with vacuum): from 10 s (24 atoms, 169 k-points) to 69 s (48 atoms, 78 k-points) on 16 vCPUs (AMD EPYC), summing to 2.0 min.", "r²SCAN single point, 3 runs (8 atoms): from 14 s (2,704 k-points) to 33 s (2,652 k-points) on 4 vCPUs, summing to 79 s.", "Together these used 93 vCPU-minutes.", "These runs were for 3 cuts of its faces together."]}}